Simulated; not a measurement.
{"formula": "YZnSbO", "space_group": "P4/nmm", "property": "lattice thermal conductivity", "of": {"temperature_K": 300}, "method": {"name": "the phonons' Boltzmann equation with three-phonon, four-phonon and isotope scattering, and wave-like tunnelling between branches, on forces from r²SCAN", "program": "The DFT code, phono3py 4.13 and FourPhonon 1.3, with our own scripts for the force constants", "known_error": "In our test of r²SCAN near 300 K on 44 crystals that are bonded in three dimensions, it lay typically 13% above single crystals' measured values and 50% above polycrystals', and one in ten was off by a factor of 2."}, "notes": ["The crystal is taken as perfectly ordered, and any mixing of its elements on one kind of site, as in a solid solution, would usually lower the conductivity, and greatly if their masses differ widely.", "The conductivity is a mean over directions, for the perfect lattice as it is at 0 K, whether or not that survives to this temperature.", "The force constants were fitted to the forces in 90 randomly displaced supercells, with Born charges found by perturbation theory with r²SCAN.", "The strongest bonds set the cubic forces' share, which says little of a loosely held atom.", "The carriers' medians are weighted by the heat that each mode carries, and that of the free path needn't be the product of the other two. These medians follow whichever modes still carry the heat, so more scattering can raise them.", "The carriers' speed along a direction is only its part that way, and the figures that name no direction are of the mean.", "Branches are counted from the lowest at each wavevector.", "The phonons' mesh has 1,575 wavevectors, and a listed mode's share of the heat is that of all its equivalent wavevectors together. The modes nearest Γ also stand for the longer waves that the mesh misses, so their shares, and those of the lowest frequencies, depend on the mesh.", "Tunnelling between branches is in the conductivity, and is left out of the shares of the heat and of the medians.", "Wavevectors q are in the reciprocal axes of the conventional cell.", "The values leave out spin–orbit coupling.", "The remaining notes are on the crystal's structure and ground state.", "With spin–orbit coupling a gap in r²SCAN is usually too narrow, so it needn't be nearer the real one than the gap without."], "caution": "Some of these results are doubtful; see the notes after them.", "values": {"conductivity_W_per_m_K": 2.7, "conductivity_by_axis_W_per_m_K": {"a": 3.3, "b": 3.3, "c": 1.6}, "isotopically_pure_conductivity_W_per_m_K": 2.7, "conductivity_in_100_nm_grains_W_per_m_K": 2.1, "conductivity_by_axis_within_one_100_nm_grain_W_per_m_K": {"a": 2.7, "b": 2.7, "c": 0.92}, "frequency_below_which_heat_is_carried_in_100_nm_grains_cm-1": {"50%": 75, "90%": 388}, "percent_of_heat_by_the_lowest_three_branches_in_100_nm_grains": 41, "lattice_thermal_diffusivity_mm2_per_s": 1.4, "isochoric_heat_capacity_MJ_per_m3_K": 1.93, "heat_carriers": {"median_free_path_nm": 6.0, "median_speed_km_per_s": 2.3, "median_lifetime_ps": 3.3, "percent_of_heat_capacity_that_carries_half_the_heat": 3.7}, "heat_carriers_along_the_best_direction": {"median_speed_km_per_s": 1.8, "median_lifetime_ps": 2.3, "percent_of_heat_capacity_that_carries_half_the_heat": 3.1}, "heat_carriers_along_the_worst_direction": {"median_speed_km_per_s": 2.0, "median_lifetime_ps": 26, "percent_of_heat_capacity_that_carries_half_the_heat": 0.1}, "frequency_below_which_heat_is_carried_cm-1": {"50%": 51, "90%": 373}, "percent_of_heat_by_frequency_cm-1": {"0 to 50": 49, "50 to 100": 21, "100 to 150": 6, "150 to 200": 3, "200 to 250": 3, "250 to 300": 0, "300 to 350": 4, "350 to 400": 7, "400 to 450": 3, "over 450": 3}, "percent_of_heat_by_branch": {"1": 12, "2": 21, "3": 21, "4": 6, "5": 5, "6": 3, "7 to 24": 33}, "modes_that_carry_the_most_heat": [{"branch": 3, "at": "q = (1/15, 0, 0)", "equivalent_wavevectors": 4, "frequency_cm-1": 28, "speed_km_per_s": 4.8, "lifetime_ps": 50, "percent_of_heat": 5.8}, {"branch": 2, "at": "q = (1/15, 0, 1/7)", "equivalent_wavevectors": 8, "frequency_cm-1": 17, "speed_km_per_s": 2.5, "lifetime_ps": 87, "percent_of_heat": 4.5}, {"branch": 3, "at": "q = (0, 0, 1/7)", "equivalent_wavevectors": 2, "frequency_cm-1": 19, "speed_km_per_s": 3.8, "lifetime_ps": 110, "percent_of_heat": 3.5}, {"branch": 3, "at": "q = (1/15, 0, 1/7)", "equivalent_wavevectors": 8, "frequency_cm-1": 31, "speed_km_per_s": 4.2, "lifetime_ps": 17, "percent_of_heat": 2.5}, {"branch": 2, "at": "q = (1/15, 1/15, 0)", "equivalent_wavevectors": 4, "frequency_cm-1": 24, "speed_km_per_s": 2.9, "lifetime_ps": 70, "percent_of_heat": 2.5}, {"branch": 2, "at": "q = (1/15, 1/15, 1/7)", "equivalent_wavevectors": 8, "frequency_cm-1": 26, "speed_km_per_s": 2.7, "lifetime_ps": 38, "percent_of_heat": 2.0}, {"branch": 1, "at": "q = (1/15, 1/15, 1/7)", "equivalent_wavevectors": 8, "frequency_cm-1": 19, "speed_km_per_s": 2.1, "lifetime_ps": 35, "percent_of_heat": 1.1}, {"branch": 2, "at": "q = (2/15, 1/15, 1/7)", "equivalent_wavevectors": 16, "frequency_cm-1": 31, "speed_km_per_s": 2.7, "lifetime_ps": 12, "percent_of_heat": 1.1}], "heat_capacity_weighted_anharmonic_linewidth_percent_of_frequency": 3.4, "cubic_forces_at_classical_thermal_displacements_percent_of_harmonic": 19, "four_phonon_percent_of_heat_carrying_phonons_scattering": 13, "tunnelling_percent_of_conductivity": 6}, "structure": {"origin_choice": 2, "cell": {"a": 4.068, "c": 9.431}, "sites": [["Y", "2c", 0.25, 0.25, 0.3916], ["Zn", "2a", 0.75, 0.25, 0], ["Sb", "2c", 0.25, 0.25, 0.8122], ["O", "2b", 0.75, 0.25, 0.5]], "relaxed_in": "r²SCAN", "starting_structure": "a calculated one from the Alexandria database"}, "ground_state": {"method": "r²SCAN", "program": "dft", "energy_above_hull_meV_per_atom": 13, "magnetic_order": "none"}, "notes_on_the_results": {"notes": ["The conductivity would be 15% higher without four-phonon scattering, and 2% lower in the relaxation-time approximation.", "Our own correction for the longest sound waves, which phono3py's mesh samples poorly, gives 9% of the conductivity.", "The grains' walls are taken to scatter every phonon. The conductivity in grains includes 0.17 W/(m K) of tunnelling, which was calculated again with the walls' scattering added to the modes' widths. The values by axis within one grain include tunnelling.", "Tunnelling isn't calculated again for the mean values without four-phonon scattering and with one isotope of each element, but is held at 0.17 W/(m K).", "By the fitted force constants, the lowest optical mode at Γ is 53 cm⁻¹, moving the atoms mostly perpendicular to c, with 55% of its kinetic energy on Y, 22% on Zn and 15% on Sb; and the lowest mode of the waves that double the cell, at Z, is 33 cm⁻¹, moving the atoms mostly perpendicular to c, with 75% of its kinetic energy on Y and 13% on Sb. Under 40 cm⁻¹ the fit can be off by tens of cm⁻¹, and can hide a weak instability. A mode can be low because its atoms are heavy, so these shares needn't show which atom is held most loosely.", "A separate calculation of its harmonic spectrum, by frozen waves, found no imaginary mode at its own wavevectors.", "The remaining notes are on the crystal's structure and ground state.", "In r²SCAN, a gap as narrow as this crystal's is often half the real one, or less."]}, "run_times": {"this_property": ["Drawing of randomly displaced supercells: 1 s on 4 vCPUs (AMD EPYC).", "r²SCAN single point, 94 runs: from 9 s (24 atoms, 45 k-points) to 51 s (40 atoms, 4×4×4 k-mesh) on 16 vCPUs, summing to 34 min.", "r²SCAN DFPT permittivity and Born charges with their ground state (8 atoms, 144 k-points, 784-point k-mesh for the density and further k-points of its own for the field's response): 60 s on 16 vCPUs (AMD EPYC).", "phono3py and FourPhonon, phonon Boltzmann transport with three-phonon scattering and randomly sampled four-phonon processes, after a fit of force constants to given forces (8 atoms, 1,575 three-phonon q-points): 3.6 min on 16 vCPUs (AMD EPYC).", "Together these used 10 vCPU-hours."]}}